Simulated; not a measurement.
{"molecule": "TaCl4(OH)", "what": "How tetrachloro(hydroxo)tantalum ionises, takes up an electron and breaks into ions, in the gas", "formula": "HCl4OTa", "ligands": {"OH": "hydroxo"}, "about": "Each species is calculated as one molecule in vacuum, in its lowest form found. Molecules are chosen to fill series, and some have never been made.", "series": ["The ions of MCl4(OH), in the gas", "The ions of TaCl4X, in the gas", "The ions of TaClₙ(OH), in the gas", "Ions by the loss of Cl from MCl4(OH), in the gas", "Ions by the loss of Cl from TaCl4X, in the gas", "Ions by the loss of Cl from TaClₙ(OH), in the gas", "Ions by the loss of OH from MCl4(OH), in the gas", "Ions by the loss of X from TaCl4X, in the gas", "Ions by the loss of OH from TaClₙ(OH), in the gas"], "method": {"program": "PySCF 2.15.1, with density fitting. Our own code converges most of its orbitals, by direct minimisation, moves the atoms, and does some of its sums in a faster order.", "structures": "Relaxed in ωB97X-D3(BJ) and def2-TZVP (def2-SVP on C and H past 12 atoms), with core potentials beyond Kr, and with diffuse s and p functions for an anion. Differences of its forces gave the harmonic vibrations. Hirshfeld's charges and spins rest on spherical, spin-restricted Hartree–Fock atoms in their ground configurations, with fractional fillings.", "search": "A neutral's shapes, conformers and spins were searched with the learned potential OrbMol-v2, and then with DFT. Each ion was relaxed in its likely spins, first in def2-SVP, from the neutral's structure, from forms that the potential proposed and, with up to 8 atoms, from stretched and bent ones. It's the lowest form that any start reached, even if its bonds changed. Other isomers weren't searched for, and may lie lower.", "energies": "Differences of single points on those structures, with all electrons and scalar relativity (X2C), in x2c-TZVPPall with diffuse s, p and d functions (on H, x2c-TZVPall with a diffuse s). Each electronic state is the lowest found in ωB97X-D3(BJ), and the other methods start from it. Open shells are unrestricted, and so is a singlet where that was found to lower it. The main method is ωB97M-V, whose VV10 term is added after convergence, and B2GP-PLYP is a double hybrid. Each species has the spin that is lowest in ωB97M-V, unless all three other functionals put another lower. PBE0, and r²SCAN more so, tend to spread a hole or an extra electron too widely, which makes such ions too stable. An anion counts only if it holds its electron, in ωB97M-V and at its own structure, since the energy of one that doesn't depends on the basis.", "CCSD(T)": "On BHandHLYP's determinant of the same state, in x2c-QZVPPall with diffuse s to f functions (on H, x2c-TZVPPall with diffuse s and p). The empty orbitals are cut to the natural ones with fillings over about 10⁻⁴, and MP2 adds the rest. The valence is correlated, with the outer core of groups 1 to 12 and the filled d shell of groups 13 and 14. It isn't extrapolated to a complete basis.", "shared_terms": "Every method's value includes the same spin–orbit shift, from two-component X2C with Boettger's screening, in a split-valence basis, with 30% exact and 70% non-collinear Slater exchange, whose spin part is scaled where a transition metal's spin would otherwise change. In tests that scaling itself lowered a state by up to 0.14 eV (2% of an ionisation energy), and which states had it isn't recorded. The shift can also miss much of a degenerate level's lowering, which matters most in small radicals of heavy metals. Adiabatic values and thresholds are for 0 K, with the same unscaled zero-point energies. Vertical ones have none. An affinity is positive where the anion lies below the neutral.", "neutrals_whose_search_was_refined_in_PBE0-D3(BJ)_in_dft": ["TaCl4(OH)", "TaCl3(OH)", "TaCl4", "OH"]}, "checks_against_measurements": ["On 24 measured vertical ionisation energies of transition metals' compounds (d⁰ and d¹⁰ halides and oxides, metallocenes and two carbonyls), ωB97M-V is off by a mean of 0.22 eV (2.3%), which passes the limit of 5% that was set beforehand, as do its trends. It had no case like this one, so this counts as unchecked.", "On 23 measured adiabatic ionisation energies of transition metals' compounds (small oxides, carbonyls, Cp compounds and three monofluorides), ωB97M-V is off by a mean of 0.22 eV (2.9%), which passes the limit of 5% that was set beforehand, as do its trends. It had no case like this one, so this counts as unchecked.", "On 36 measured adiabatic electron affinities of transition metals' compounds (mostly oxides and carbonyls, with only two halides), ωB97M-V is off by a mean of 0.20 eV (9.8%), which passes the limit of 12% that was set beforehand, as do its trends. It had no case like this one, so this counts as unchecked.", "On 14 measured vertical detachment energies (two thirds of them of metal halides' closed-shell anions), ωB97M-V is off by a mean of 0.13 eV (2.7%), but that is too few to judge. It gave no value for 1 more. Its mean signed error is -2.0%, and its largest is 0.22 eV. Its differences between related molecules are 17% off, and 5 of the 5 that are clearly not zero have the right sign. The other methods' mean errors are PBE0-D3(BJ) 11.1% on 14, r²SCAN-D4 15.0% on 14, B2GP-PLYP-D3(BJ) 5.4% on 14, CCSD(T) 1.2% on 14.", "On 16 measured thresholds of dissociative ionisation (of halomethanes, three hydrides and three carbonyls), ωB97M-V is off by a mean of 0.25 eV (2.1%), which passes the limit of 3% that was set beforehand, as do its trends. It had no case like this one, so this counts as unchecked.", "Vertical affinities and the other thresholds have no check of their own."], "check_of_the_search": "120 of these molecules, of up to 25 atoms, were drawn at random and calculated again from other starts, with twice the search. Of 63 main-group ones, 59 kept their ionisation energies and adiabatic affinity within 0.05 eV (about 0.5% of an ionisation energy), and in 1 a value changed by over 0.2 eV or only one search found the ion. Of 57 with a transition metal, 54 kept their ionisation energies and adiabatic affinity within 0.05 eV (about 0.5% of an ionisation energy), and in none a value changed by over 0.2 eV or only one search found the ion.", "check_in_a_second_code": "Psi4 1.11 repeated ωB97M-V's single points for 56 small molecules drawn at random, from its own first guess and with no search for the electronic state. Of 99 adiabatic ionisation energies and affinities, 88 agree within 0.02 eV (about 0.2% of an ionisation energy, or 1% of an affinity), and 9 differ by over 0.1 eV. In 8 of those Psi4's total energies are the higher, as they would be if it stopped in a higher state. The median difference is 0.3 meV. ", "doubts": ["Some of these results are doubtful; see the notes after them."], "ionisation": {"vertical_ionisation_energy": {"eV": {"ωB97M-V": 11.28, "PBE0-D3(BJ)": 10.81, "r²SCAN-D4": 10.51, "B2GP-PLYP-D3(BJ)": 11.21, "CCSD(T)": 11.25}, "agreement": "They agree on its sign, and span 0.77 eV (7% of ωB97M-V's).", "of_which_eV": {"spin–orbit": 0.0}}, "adiabatic_ionisation_energy": {"eV": {"ωB97M-V": 10.02, "PBE0-D3(BJ)": 9.86, "r²SCAN-D4": 9.83, "B2GP-PLYP-D3(BJ)": 9.98, "CCSD(T)": 10.08}, "agreement": "They agree on its sign, and span 0.25 eV (2% of ωB97M-V's).", "of_which_eV": {"zero-point": 0.0, "spin–orbit": -0.02}}, "the_ion's_relaxation_from_the_neutral's_structure_in_ωB97M-V_eV": -1.23, "the_orbital_that_is_emptied_in_ωB97M-V": {"percent_on": {"Cl 3p": 99}, "rms_radius_Å": 2.2, "without_that_electron_it_is_a": "doublet"}}, "attachment": {"vertical_electron_affinity": {"eV": {"ωB97M-V": 2.15, "PBE0-D3(BJ)": 1.98, "r²SCAN-D4": 1.8, "B2GP-PLYP-D3(BJ)": 1.91, "CCSD(T)": 2.01}, "agreement": "They agree on its sign, and span 0.35 eV (16% of ωB97M-V's).", "of_which_eV": {"spin–orbit": 0.08}}, "adiabatic_electron_affinity": {"eV": {"ωB97M-V": 2.45, "PBE0-D3(BJ)": 2.23, "r²SCAN-D4": 2.08, "B2GP-PLYP-D3(BJ)": 2.21, "CCSD(T)": 2.34}, "agreement": "They agree on its sign, and span 0.37 eV (15% of ωB97M-V's).", "of_which_eV": {"zero-point": 0.02, "spin–orbit": 0.06}}, "anion's_vertical_detachment_energy": {"eV": {"ωB97M-V": 2.8, "PBE0-D3(BJ)": 2.58, "r²SCAN-D4": 2.38, "B2GP-PLYP-D3(BJ)": 2.51, "CCSD(T)": 2.62}, "agreement": "They agree on its sign, and span 0.42 eV (15% of ωB97M-V's).", "of_which_eV": {"spin–orbit": 0.08}}, "the_ion's_relaxation_from_the_neutral's_structure_in_ωB97M-V_eV": -0.3, "the_extra_electron's_orbital_in_the_relaxed_anion_in_ωB97M-V": {"percent_on": {"Ta 5d": 68, "Cl 3p": 24, "beyond the free atoms' filled and partly filled shells": 8}, "rms_radius_Å": 1.7, "without_that_electron_it_is_a": "singlet"}}, "breaking": {"a_threshold_is": "The least energy that an electron has to bring, for two parts at rest in their lowest forms. An ion can appear later than that, since no barrier or rate of breaking is calculated, and attachment happens only at the molecule's resonances, which aren't calculated either. A negative threshold means that the step gives out energy. To break a bond into neutrals or an ion pair, an electron usually has to excite the molecule first, which can take several eV more than the energy given. Only the breaks that are listed were calculated, and another, such as one within a ligand or the loss of H2 or HX, may need less.", "breaks": [{"parts": [{"species": "TaCl3(OH)", "name": "trichloro(hydroxo)tantalum", "spins": {"TaCl3(OH)": "doublet", "TaCl3(OH)⁺": "singlet", "TaCl3(OH)⁻": "singlet"}, "in_ωB97M-V_eV": {"adiabatic ionisation energy": 6.79, "adiabatic electron affinity": 1.66}}, {"species": "Cl", "name": "chlorine atom", "spins": {"Cl": "doublet", "Cl⁺": "triplet", "Cl⁻": "singlet"}, "in_ωB97M-V_eV": {"adiabatic ionisation energy": 12.99, "adiabatic electron affinity": 3.59}}], "thresholds": [{"bond dissociation energy at 0 K": "TaCl4(OH) → TaCl3(OH) + Cl", "eV": {"ωB97M-V": 3.74, "PBE0-D3(BJ)": 3.83, "r²SCAN-D4": 3.97, "B2GP-PLYP-D3(BJ)": 3.91, "CCSD(T)": 3.82}, "agreement": "They agree on its sign, and span 0.23 eV (6% of ωB97M-V's).", "of_which_eV": {"zero-point": -0.06, "spin–orbit": -0.07}}, {"dissociative ionisation": "e⁻ + TaCl4(OH) → TaCl3(OH)⁺ + Cl + 2 e⁻", "eV": {"ωB97M-V": 10.53, "PBE0-D3(BJ)": 10.52, "r²SCAN-D4": 10.58, "B2GP-PLYP-D3(BJ)": 10.5, "CCSD(T)": 10.51}, "agreement": "They agree on its sign, and span 0.08 eV (1% of ωB97M-V's).", "of_which_eV": {"zero-point": -0.04, "spin–orbit": -0.07}, "dissociation_energy_of_TaCl4(OH)⁺_into_these_in_ωB97M-V_eV": 0.5}, {"dissociative ionisation": "e⁻ + TaCl4(OH) → TaCl3(OH) + Cl⁺ + 2 e⁻", "eV": {"ωB97M-V": 16.73, "PBE0-D3(BJ)": 16.8, "r²SCAN-D4": 17.0, "B2GP-PLYP-D3(BJ)": 16.8, "CCSD(T)": 16.72}, "agreement": "They agree on its sign, and span 0.28 eV (2% of ωB97M-V's).", "of_which_eV": {"zero-point": -0.06, "spin–orbit": -0.05}, "dissociation_energy_of_TaCl4(OH)⁺_into_these_in_ωB97M-V_eV": 6.7}, {"dissociative attachment": "e⁻ + TaCl4(OH) → TaCl3(OH)⁻ + Cl", "eV": {"ωB97M-V": 2.08, "PBE0-D3(BJ)": 2.39, "r²SCAN-D4": 2.51, "B2GP-PLYP-D3(BJ)": 2.39, "CCSD(T)": 2.08}, "agreement": "They agree on its sign, and span 0.43 eV (21% of ωB97M-V's).", "of_which_eV": {"zero-point": -0.07, "spin–orbit": -0.12}, "dissociation_energy_of_TaCl4(OH)⁻_into_these_in_ωB97M-V_eV": 4.53}, {"dissociative attachment": "e⁻ + TaCl4(OH) → TaCl3(OH) + Cl⁻", "eV": {"ωB97M-V": 0.16, "PBE0-D3(BJ)": 0.31, "r²SCAN-D4": 0.4, "B2GP-PLYP-D3(BJ)": 0.4, "CCSD(T)": 0.29}, "agreement": "They agree on its sign, and span 0.24 eV (150% of ωB97M-V's).", "of_which_eV": {"zero-point": -0.06, "spin–orbit": -0.03}, "dissociation_energy_of_TaCl4(OH)⁻_into_these_in_ωB97M-V_eV": 2.61}, {"ion pair": "e⁻ + TaCl4(OH) → TaCl3(OH)⁺ + Cl⁻ + e⁻", "eV": {"ωB97M-V": 6.94, "PBE0-D3(BJ)": 7.0, "r²SCAN-D4": 7.0, "B2GP-PLYP-D3(BJ)": 7.0, "CCSD(T)": 6.98}, "agreement": "They agree on its sign, and span 0.06 eV (1% of ωB97M-V's).", "of_which_eV": {"zero-point": -0.04, "spin–orbit": -0.03}}]}, {"parts": [{"species": "TaCl4", "name": "tantalum tetrachloride", "spins": {"TaCl4": "doublet", "TaCl4⁺": "singlet", "TaCl4⁻": "triplet"}, "in_ωB97M-V_eV": {"adiabatic ionisation energy": 7.26, "adiabatic electron affinity": 1.92}}, {"species": "OH", "name": "hydroxyl radical", "spins": {"OH": "doublet", "OH⁺": "triplet", "OH⁻": "singlet"}, "in_ωB97M-V_eV": {"adiabatic ionisation energy": 12.98, "adiabatic electron affinity": 1.7}}], "thresholds": [{"bond dissociation energy at 0 K": "TaCl4(OH) → TaCl4 + OH", "eV": {"ωB97M-V": 4.28, "PBE0-D3(BJ)": 4.27, "r²SCAN-D4": 4.41, "B2GP-PLYP-D3(BJ)": 4.44, "CCSD(T)": 4.38}, "agreement": "They agree on its sign, and span 0.17 eV (4% of ωB97M-V's).", "of_which_eV": {"zero-point": -0.15, "spin–orbit": -0.01}}, {"dissociative ionisation": "e⁻ + TaCl4(OH) → TaCl4⁺ + OH + 2 e⁻", "eV": {"ωB97M-V": 11.54, "PBE0-D3(BJ)": 11.4, "r²SCAN-D4": 11.43, "B2GP-PLYP-D3(BJ)": 11.46, "CCSD(T)": 11.52}, "agreement": "They agree on its sign, and span 0.14 eV (1% of ωB97M-V's).", "of_which_eV": {"zero-point": -0.12, "spin–orbit": 0.01}, "dissociation_energy_of_TaCl4(OH)⁺_into_these_in_ωB97M-V_eV": 1.51}, {"dissociative ionisation": "e⁻ + TaCl4(OH) → TaCl4 + OH⁺ + 2 e⁻", "eV": {"ωB97M-V": 17.26, "PBE0-D3(BJ)": 17.23, "r²SCAN-D4": 17.41, "B2GP-PLYP-D3(BJ)": 17.37, "CCSD(T)": 17.31}, "agreement": "They agree on its sign, and span 0.18 eV (1% of ωB97M-V's).", "of_which_eV": {"zero-point": -0.19, "spin–orbit": -0.01}, "dissociation_energy_of_TaCl4(OH)⁺_into_these_in_ωB97M-V_eV": 7.23}, {"dissociative attachment": "e⁻ + TaCl4(OH) → TaCl4⁻ + OH", "eV": {"ωB97M-V": 2.36, "PBE0-D3(BJ)": 2.48, "r²SCAN-D4": 2.71, "B2GP-PLYP-D3(BJ)": 2.69, "CCSD(T)": 2.56}, "agreement": "They agree on its sign, and span 0.35 eV (15% of ωB97M-V's).", "of_which_eV": {"zero-point": -0.18, "spin–orbit": -0.03}, "dissociation_energy_of_TaCl4(OH)⁻_into_these_in_ωB97M-V_eV": 4.81}, {"dissociative attachment": "e⁻ + TaCl4(OH) → TaCl4 + OH⁻", "eV": {"ωB97M-V": 2.57, "PBE0-D3(BJ)": 2.69, "r²SCAN-D4": 2.8, "B2GP-PLYP-D3(BJ)": 2.7, "CCSD(T)": 2.6}, "agreement": "They agree on its sign, and span 0.23 eV (9% of ωB97M-V's).", "of_which_eV": {"zero-point": -0.14, "spin–orbit": -0.01}, "dissociation_energy_of_TaCl4(OH)⁻_into_these_in_ωB97M-V_eV": 5.03}, {"ion pair": "e⁻ + TaCl4(OH) → TaCl4⁺ + OH⁻ + e⁻", "eV": {"ωB97M-V": 9.83, "PBE0-D3(BJ)": 9.82, "r²SCAN-D4": 9.82, "B2GP-PLYP-D3(BJ)": 9.72, "CCSD(T)": 9.74}, "agreement": "They agree on its sign, and span 0.11 eV (1% of ωB97M-V's).", "of_which_eV": {"zero-point": -0.12, "spin–orbit": 0.01}}]}], "notes": ["In ωB97M-V the lowest dissociative ionisation here is e⁻ + TaCl4(OH) → TaCl3(OH)⁺ + Cl + 2 e⁻, at 10.53 eV. It's the lowest in the other methods too.", "In ωB97M-V the lowest dissociative attachment here is e⁻ + TaCl4(OH) → TaCl3(OH) + Cl⁻, at 0.16 eV. It's the lowest in the other methods too."]}, "structures": [{"species": "TaCl4(OH)", "spin": "singlet", "in_ωB97X-D3(BJ)": {"parts": [{"part": "Ta", "count": 1, "Hirshfeld_charge_e": 0.68}, {"part": "Cl", "count": 2, "distances_Å": {"Ta–Cl": 2.28}, "Hirshfeld_charge_e": -0.12}, {"part": "Cl", "count": 1, "distances_Å": {"Ta–Cl": 2.341}, "Hirshfeld_charge_e": -0.2}, {"part": "Cl", "count": 1, "distances_Å": {"Ta–Cl": 2.31}, "Hirshfeld_charge_e": -0.16}, {"part": "OH", "count": 1, "distances_Å": {"Ta–O": 1.868}, "Hirshfeld_charge_e": -0.09}], "angles_degrees": {"Cl–Ta–Cl": [90, 91, 121, 178], "Cl–Ta–O": [88, 90, 120]}, "zero_point_energy_eV": 0.51, "harmonic_wavenumbers_cm⁻¹": "67 81 139 165 171 179 259 346 377 394 416 418 572 748 3893", "atoms_Å": "Ta 0.000 0.000 0.000; Cl -1.661 -1.051 -1.155; Cl 1.588 -0.933 -1.445; Cl 0.692 2.089 -0.598; Cl -1.522 0.874 1.501; O 0.853 -0.888 1.405; H 1.623 -1.458 1.317"}}, {"species": "TaCl4(OH)⁺", "spin": "doublet", "⟨S²⟩_in_ωB97M-V": 0.76, "starts_relaxed": {"by the learned potential": 22, "by DFT": 8}, "in_ωB97X-D3(BJ)": {"parts": [{"part": "Ta", "count": 1, "Hirshfeld_charge_e": 0.75, "Hirshfeld_spin": 0.01}, {"part": "Cl", "count": 1, "distances_Å": {"Ta–Cl": 2.453}, "Hirshfeld_charge_e": 0.1, "Hirshfeld_spin": 0.55}, {"part": "Cl", "count": 1, "distances_Å": {"Ta–Cl": 2.375}, "Hirshfeld_charge_e": 0.09, "Hirshfeld_spin": 0.44}, {"part": "Cl", "count": 2, "distances_Å": {"Ta–Cl": 2.219}, "Hirshfeld_charge_e": 0.02, "Hirshfeld_spin": 0.0}, {"part": "OH", "count": 1, "distances_Å": {"Ta–O": 1.814}, "Hirshfeld_charge_e": 0.02, "Hirshfeld_spin": 0.0}], "angles_degrees": {"Cl–Ta–Cl": [63, 93, 110, 122, 123], "Cl–Ta–O": [90, 101, 102, 154]}, "zero_point_energy_eV": 0.509, "harmonic_wavenumbers_cm⁻¹": "35 104 126 132 192 195 250 270 387 416 451 469 472 835 3872", "atoms_Å": "Ta 0.000 0.000 0.000; Cl -1.372 0.312 2.010; Cl -1.633 -1.667 0.442; Cl -0.518 1.997 -0.816; Cl 1.908 0.104 1.126; O 0.512 -0.881 -1.501; H 0.621 -1.496 -2.234"}}, {"species": "TaCl4(OH)⁻", "spin": "doublet", "⟨S²⟩_in_ωB97M-V": 0.75, "starts_relaxed": {"by the learned potential": 22, "by DFT": 7}, "in_ωB97X-D3(BJ)": {"parts": [{"part": "Ta", "count": 1, "Hirshfeld_charge_e": 0.46, "Hirshfeld_spin": 0.78}, {"part": "Cl", "count": 1, "distances_Å": {"Ta–Cl": 2.402}, "Hirshfeld_charge_e": -0.34, "Hirshfeld_spin": 0.07}, {"part": "Cl", "count": 2, "distances_Å": {"Ta–Cl": 2.352}, "Hirshfeld_charge_e": -0.28, "Hirshfeld_spin": 0.05}, {"part": "Cl", "count": 1, "distances_Å": {"Ta–Cl": 2.45}, "Hirshfeld_charge_e": -0.37, "Hirshfeld_spin": 0.06}, {"part": "OH", "count": 1, "distances_Å": {"Ta–O": 1.909}, "Hirshfeld_charge_e": -0.19, "Hirshfeld_spin": 0.0}], "angles_degrees": {"Cl–Ta–Cl": [90, 91, 92, 115, 176], "Cl–Ta–O": [86, 90, 122, 123]}, "zero_point_energy_eV": 0.488, "harmonic_wavenumbers_cm⁻¹": "68 88 122 125 129 141 227 296 316 350 358 425 666 674 3882", "atoms_Å": "Ta 0.000 0.000 0.000; Cl 1.947 -0.987 -1.002; Cl 1.163 0.448 1.995; Cl -1.148 -2.052 -0.035; Cl -1.992 1.121 0.883; O -0.092 1.256 -1.435; H -0.828 1.872 -1.365"}}], "notes_on_the_results": {"doubts": ["In ωB97M-V, TaCl3(OH)⁻ is a mixture of spins (⟨S²⟩ is 0.24, against 0.00 for a pure singlet), and no energy is corrected for that.", "The singlet of TaCl4⁻ lies too close to its triplet to be sure of its spin."]}, "run_times": ["ωB97X-D3(BJ) relaxations of a neutral species, with its vibrations, and its single points in four functionals and with spin–orbit coupling, and its ions at that structure, its Hartree–Fock orbitals and its dipole in small fields, in PySCF, 3 runs (5 to 7 atoms): 790 to 1,267 s each on 8 vCPUs (AMD EPYC).", "CCSD(T) in a quadruple-zeta basis, in PySCF, 6 runs (7 atoms): 527 to 3,696 s each on 32 vCPUs (AMD EPYC, Intel Xeon).", "search over the ions' shapes, conformers and spins, with the learned potential OrbMol-v2, 3 runs (5 to 7 atoms): 27 to 40 s each on 4 vCPUs (AMD EPYC).", "ωB97X-D3(BJ) relaxations of a cation, with its vibrations, and its single points in four functionals and with spin–orbit coupling, in PySCF, 3 runs (5 to 7 atoms): 286 to 1,781 s each on 8 vCPUs (AMD EPYC, Intel Xeon).", "ωB97X-D3(BJ) relaxations of an anion, with its vibrations, and its single points in four functionals and with spin–orbit coupling, in PySCF, 3 runs (5 to 7 atoms): 1,325 to 1,535 s each on 8 vCPUs (AMD EPYC).", "CCSD(T) in a quadruple-zeta basis, in PySCF, 12 runs (5 to 6 atoms): 331 to 4,240 s each on 16 vCPUs (AMD EPYC, Intel Xeon).", "ωB97X-D3(BJ) relaxations of a neutral species, with its vibrations, and its single points in four functionals and with spin–orbit coupling, and its ions at that structure, its Hartree–Fock orbitals and its dipole in small fields, in PySCF, 2 runs (1 to 2 atoms): 20 to 21 s each on 4 vCPUs (AMD EPYC).", "CCSD(T) in a quadruple-zeta basis, in PySCF, 6 runs (1 to 2 atoms): 6 to 10 s each on 4 vCPUs (AMD EPYC).", "ωB97X-D3(BJ) relaxations of a cation, with its vibrations, and its single points in four functionals and with spin–orbit coupling, in PySCF, 2 runs (1 to 2 atoms): 14 to 16 s each on 4 vCPUs (AMD EPYC).", "ωB97X-D3(BJ) relaxations of an anion, with its vibrations, and its single points in four functionals and with spin–orbit coupling, in PySCF, 2 runs (1 to 2 atoms): 13 to 16 s each on 4 vCPUs (AMD EPYC)."]}